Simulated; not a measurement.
{"formula": "C14H10F6N6", "space_group": "C2/c", "property": "effective masses", "method": {"name": "r²SCAN+rVV10 without spin–orbit coupling or phonons, as the bare bands' conductivity masses, averaged over each edge's carriers at 300 K", "program": "The DFT code and BoltzTraP2 26.3.1"}, "notes": ["A carrier's mass is the harmonic mean over directions.", "The distance to the next band is the least at one k-point, among the states within 0.1 eV of the edge.", "Values are capped at 50 mₑ. A heavier mass is only rough, and the interpolation's noise can make it far too light.", "The remaining notes are on the crystal's structure and ground state.", "In a crystal of molecules, the gap in r²SCAN+rVV10 was typically 35 to 45% narrower than by G₀W₀ in our tests."], "structure": {"cell": {"a": 8.263, "b": 15.722, "c": 10.822, "beta": 98.31}, "sites": [["C", "4e", 0, 0.0442, 0.25], ["C", "4e", 0, 0.2138, 0.25], ["C", "8f", 0.0757, 0.0918, 0.3498], ["C", "8f", 0.1052, 0.3691, 0.9389], ["C", "8f", 0.1516, 0.1605, 0.624], ["C", "8f", 0.1896, 0.4529, 0.9556], ["C", "8f", 0.1943, 0.4826, 0.3663], ["C", "8f", 0.2084, 0.0801, 0.5731], ["H", "4e", 0, 0.2829, 0.25], ["H", "4e", 0, 0.9758, 0.25], ["H", "8f", 0.0204, 0.1694, 0.596], ["H", "8f", 0.1425, 0.4824, 0.269], ["H", "8f", 0.1777, 0.1579, 0.7257], ["H", "8f", 0.2131, 0.2159, 0.5916], ["N", "8f", 0.0756, 0.1762, 0.3522], ["N", "8f", 0.1622, 0.0501, 0.4538], ["N", "8f", 0.2233, 0.0282, 0.9356], ["F", "8f", 0.0459, 0.3772, 0.6264], ["F", "8f", 0.0896, 0.3322, 0.048], ["F", "8f", 0.1867, 0.3138, 0.8746]], "relaxed_in": "r²SCAN+rVV10", "starting_structure": "a measured one from the Crystallography Open Database"}, "values": {"electron_mass_mₑ": 5.7, "electron_masses_by_direction_mₑ": {"at 8° from [101]": 3.2, "along b": 5.8, "at 24° from a": 23}, "electron_density_of_states_mass_mₑ": 5.6, "effective_density_of_conduction_states_at_300_K_per_cm3": 3.3e+20, "conduction_bottom_at": "Γ", "distance_to_the_next_conduction_band_eV": 0.03, "hole_mass_mₑ": 3.8, "hole_masses_by_direction_mₑ": {"at 8° from the normal to the ab plane": 1.7, "at 8° from a": 5.0, "along b": "over 50"}, "hole_density_of_states_mass_mₑ": 5.3, "effective_density_of_valence_states_at_300_K_per_cm3": 3.1e+20, "valence_top_at": "Γ", "distance_to_the_next_valence_band_eV": 0.1}, "ground_state": {"method": "r²SCAN+rVV10", "program": "dft", "energy_above_hull_meV_per_atom": 297, "magnetic_order": "none"}, "notes_on_the_results": {"notes": ["Holes, whose edge lies at Γ: 1.71 mₑ at 8° from the normal to the ab plane, 5.05 at 8° from a and 120 along b, with a harmonic mean of 3.80. Their density-of-states mass, with all bands and valleys, is 5.29 mₑ. At the edge's own wavevector, the next band lies 0.25 eV lower. Among the states within 0.1 eV of the edge, that vertical distance falls to about 0.10 eV.", "The remaining notes are on the crystal's structure and ground state.", "Its volume ends 7% smaller than in the measured structure from which it began. The calculation leaves out thermal and zero-point expansion."], "on_the_method": {"known_error": "We have no test on crystals of molecules or on bands as narrow as its electrons' and holes', whose masses depend strongly on the functional, and whose real carriers often hop as small polarons."}}, "run_times": {"this_property": ["r²SCAN+rVV10 single point with band energies, 5 runs (72 atoms, 18 k-points): from 26 s (bands at 28 k-points) to 2.0 min (bands at 320 k-points) on 16 vCPUs (Intel Xeon), summing to 6.6 min.", "BoltzTraP2, band interpolation and Boltzmann transport (72 atoms, 8 bands, 458 irreducible k-points): 5 s on 4 vCPUs (AMD EPYC).", "Together these used 1.8 vCPU-hours."]}}